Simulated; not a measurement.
{"series": "Decomposition of Mo(L)4 in the gas", "what_changes": "the ligand L", "about": "These values are gathered from the members' own records, and the series may have further members that aren't given here. A pair of members is compared in the methods that have both. The methods disagree on it if two put it in opposite orders, each by more than any stated margin, and it's otherwise too close to tell if one is within that margin. Signs are counted likewise. A percentage is null where the mean size is within the margin. Agreement between methods doesn't show that they're right.", "quantities": [{"quantity": "log10 of the forward rate per second of the first step of decomposition, or of a ceiling on it, at 300 °C", "methods_and_checks": ["Single points in Gaussian bases in the DFT code, on PBE0-D3(BJ) structures, for the single steps that a search with the learned potential OrbMol-v2 found likeliest. Saddles have transition-state theory's rates, and bonds that break without one a ceiling, from rejoining at every collision. The rates are for 10 Pa of the vapour in 100 Pa of N2, and are forward ones alone, so less is lost where the products rejoin. Surfaces, chains and routes of several steps aren't counted, and can be far faster. Against 5 measured rates of silanes' and aluminium alkyls' eliminations at high pressure, the rates were off by a mean factor of 18.1 in ωB97M-V, 19.8 in PBE0-D3(BJ) and 86.0 in r²SCAN-D4. As free-energy barriers, in ωB97M-V, 8 differences between them of over 0.2 eV (0.68 on average) were 29% off, and 100% had the right sign. So ωB97M-V missed our pass mark (tenfold, with differences under 50% off and 85% right in sign). No transition metal's rate was checked, nor the slowing at low pressure."], "members": [{"member": "Mo(CH2CHCH2)4", "note": "In ωB97M-V at 300 °C the fastest is Mo(CH2CHCH2)4 → Mo(CH2CHCH2)3 + CH2CHCH2, which has only a ceiling. It's for single molecules, with no oligomer counted. Its own record has doubts.", "ωB97M-V": 4.2, "PBE0-D3(BJ)": 5.1, "r²SCAN-D4": 5.7, "ωB97M(2)": 0.2, "CCSD(T)": 1.3}, {"member": "Mo(N(CH3)2)4", "note": "In ωB97M-V at 300 °C the fastest is Mo(N(CH3)2)4 → Mo(N(CH3)2)3(CH3N) + CH3, which has only a ceiling. It's for single molecules, with no oligomer counted. Its own record has doubts.", "ωB97M-V": 2.5, "PBE0-D3(BJ)": 4.1, "r²SCAN-D4": 6.6, "ωB97M(2)": 4.1}, {"member": "MoBr4", "note": "In ωB97M-V at 300 °C the fastest is MoBr4 → MoBr3 + Br, which has only a ceiling. Each channel is weighted by the share of the formula units that are in its reactant. Its own record has doubts.", "ωB97M-V": -7.7, "PBE0-D3(BJ)": -9.6, "r²SCAN-D4": -11.4, "ωB97M(2)": -9.8, "CCSD(T)": -9.0}, {"member": "MoCl4", "note": "In ωB97M-V at 300 °C the fastest is MoCl4 → MoCl3 + Cl, which has only a ceiling. Each channel is weighted by the share of the formula units that are in its reactant. Its own record has doubts.", "ωB97M-V": -13.3, "PBE0-D3(BJ)": -14.2, "r²SCAN-D4": -16.1, "ωB97M(2)": -14.1, "CCSD(T)": -13.0}, {"member": "MoF4", "note": "In ωB97M-V at 300 °C the fastest is MoF4 → MoF3 + F, which has only a ceiling. It's for single molecules, with no oligomer counted.", "ωB97M-V": -23.2, "PBE0-D3(BJ)": -22.8, "r²SCAN-D4": -25.0, "ωB97M(2)": -23.4, "CCSD(T)": -22.4}, {"member": "MoI4", "note": "In ωB97M-V at 300 °C the fastest is MoI4 → MoI3 + I, which has only a ceiling. Each channel is weighted by the share of the formula units that are in its reactant. Its own record has doubts.", "ωB97M-V": -2.7, "PBE0-D3(BJ)": -5.0, "r²SCAN-D4": -6.2, "ωB97M(2)": -5.9, "CCSD(T)": -4.8}], "agreement": {"margin": 0.5, "all methods": {"on_each_member's_sign": {"agree": 5, "disagree": 0, "too_close_to_tell": 1}, "on_each_pair's_order": {"agree": 14, "disagree": 1}}, "PBE0-D3(BJ) against ωB97M-V": {"on_each_member's_sign": {"agree": 6, "disagree": 0}, "on_each_pair's_order": {"agree": 15, "disagree": 0}, "mean_difference": -0.367, "mean_absolute_difference_as_percent_of_the_mean_size": 14.9, "mean_absolute_difference_in_changes_between_members_as_percent_of_their_mean_size": 15.4}, "r²SCAN-D4 against ωB97M-V": {"on_each_member's_sign": {"agree": 6, "disagree": 0}, "on_each_pair's_order": {"agree": 14, "disagree": 1}, "mean_difference": -1.03, "mean_absolute_difference_as_percent_of_the_mean_size": 32.5, "mean_absolute_difference_in_changes_between_members_as_percent_of_their_mean_size": 29.0}, "ωB97M(2) against ωB97M-V": {"on_each_member's_sign": {"agree": 5, "disagree": 0, "too_close_to_tell": 1}, "on_each_pair's_order": {"agree": 14, "disagree": 1}, "mean_difference": -1.45, "mean_absolute_difference_as_percent_of_the_mean_size": 22.2, "mean_absolute_difference_in_changes_between_members_as_percent_of_their_mean_size": 20.2}, "CCSD(T) against ωB97M-V": {"on_each_member's_sign": {"agree": 5, "disagree": 0}, "on_each_pair's_order": {"agree": 10, "disagree": 0}, "mean_difference": -1.04, "mean_absolute_difference_as_percent_of_the_mean_size": 14.5, "mean_absolute_difference_in_changes_between_members_as_percent_of_their_mean_size": 15.0}}}]}